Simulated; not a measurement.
{"formula": "K6Si2O7", "space_group": "P2_1/c", "property": "point defect", "of": {"defect": "interstitial Si"}, "method": {"name": "r²SCAN supercell at one k-point, searched from several starting structures in PBEsol, corrected for its size, and set against HSE06's band edges", "program": "VASP 6.6.1, with our DFT code for the band edges and the permittivity, and pydefect 0.10.1 for the correction"}, "notes": ["Charges from +4 to −2 were calculated, in a supercell of 60 atoms whose images lie 10.9 Å apart. There, at one mean-value k-point, away from Γ, VASP relaxed 26 defect structures with PBEsol, and then, with r²SCAN, the best at each charge that the defect held. A relaxation stops, often at its first step in the second functional, once it is predicted to gain under 4 meV more in the first or 8 meV in the second, and that gain is counted. One that runs out of steps may have up to 50 meV left. The size correction (after Kumagai and Oba) uses a static permittivity of 6.3 to 7.8 by axis.", "Each charge's spin was chosen at a k-point that splits degenerate levels, and in PBEsol unless another came close there, so a higher one may be the true one. Only its likeliest places were calculated, so a lower one may have been missed. Only the nearest neighbours are listed, so longer bonds may be left out.", "The remaining notes are on the crystal's structure and ground state.", "The gap in r²SCAN is typically 20 to 30% too narrow, by our tests."], "caution": "Some of these results are doubtful; see the notes after them.", "values": {"stable_charges": null, "transition_levels": null, "formation_energy_with_fermi_level_at_valence_band_top_eV": null, "formation_energy_with_fermi_level_in_mid_gap_eV": null}, "structure": {"cell": {"a": 6.436, "b": 8.87, "c": 10.855, "beta": 124.88}, "sites": [["K", "4e", 0.1028, 0.2179, 0.2224], ["K", "4e", 0.2931, 0.5262, 0.0454], ["K", "4e", 0.4708, 0.149, 0.0857], ["Si", "4e", 0.174, 0.636, 0.6263], ["O", "2a", 0, 0, 0], ["O", "4e", 0.0054, 0.2147, 0.4346], ["O", "4e", 0.2391, 0.5818, 0.7878], ["O", "4e", 0.4279, 0.6589, 0.6287]], "relaxed_in": "r²SCAN", "starting_structure": "a measured one from the Crystallography Open Database"}, "ground_state": {"method": "r²SCAN", "program": "our DFT code", "energy_above_hull_meV_per_atom": 0, "magnetic_order": "none"}, "notes_on_the_results": {"notes": ["The band edges are HSE06's, by our DFT code, 5.3 eV apart. Aligned by the mean electrostatic potential, HSE06's valence-band top lies 0.78 eV below r²SCAN's, and its conduction-band bottom 0.22 eV above r²SCAN's, whose gap is 4.24 eV with the supercell's settings. Unless it is said below, a deep level stays put while those edges move, so its depth changes by that edge's shift.", "The defect's levels aren't settled, since at a charge of +4 and +3 the whole cell rearranged. Started from the same rearrangement, the perfect supercell gains nothing that matters in PBEsol, so the rearrangement is the defect's own, and reaches too far for this cell.", "The study goes on without counting those runs of the defect, so none of the numbers below is settled. As the Fermi level rises through the gap, the defect's charge goes from +4 to +3, then +2, then +1, then −1. (+4/+3) lies 1.26 eV above the valence-band top and 4.00 eV below the conduction-band bottom: its electron traps itself on and around one Si (one with 4 O neighbours). That comes from the closed shell's own orbital, counted from the band edge, which avoids the self-interaction that spreads such a carrier. This level moves with that edge, so HSE06's shift is no part of its depth. In our tests an electron that spreads this far over its neighbours came out up to 1 eV deeper than in HSE06, where that charge often wasn't stable. (+3/+2) isn't settled: it comes out 1.99 eV above the valence-band top and 3.26 eV below the conduction-band bottom, but would move towards the trapped electron's level by as much as that one is too deep. The crossing (+4/+2) doesn't depend on that, and lies 1.62 eV above the valence-band top. (+2/+1) lies 2.51 eV above the valence-band top and 2.75 eV below the conduction-band bottom. (+1/−1) lies 4.03 eV above the valence-band top and 1.23 eV below the conduction-band bottom. It takes more than one electron at once (negative U), and there the charge 0 lies 0.50 eV higher.", "At a charge of +2, it has 2 O at 1.66 Å, and one K atom has moved 1.5 Å away from it. At a charge of +1, with one unpaired electron and 47% of the atoms' spin on one Si, it has 2 O at 1.74 to 1.77 Å, and one K atom has moved 1.1 Å away from it. At a charge of +4, it has 4 O at 1.59 to 1.69 Å, and 2 O atoms have moved 2.4 to 2.5 Å off their sites. At a charge of −1, with one unpaired electron and 55% of the atoms' spin on one Si and one O, it has 1 O at 1.63 Å, and one O atom has moved 1.4 Å away from it. At a charge of +3 the defect has the trapped electron. 31% of its orbital is on one Si, with 34% in all on two O and 6% on one K nearby. The Si's 4 bonds to O, of 1.59 to 1.69 Å, lengthen by between 0.05 and 0.20 Å. The Si moves 0.31 Å relative to those neighbours.", "Formation energy, not settled: 2.81 eV with the Fermi level in mid-gap (−5.58 eV at the valence-band top and 2.98 eV at the conduction-band bottom), under the conditions of growth that favour the defect most, with a chemical potential, counted from the element at 0 K, of −0.22 eV for Si, in equilibrium with solid K₂SiO₃ (structure by analogy) and solid KSi from the Materials Project. Under the conditions that favour it least, it costs 8.94 eV more. Where the energy is below zero, the defect would form until it had moved the Fermi level.", "At a charge of +2 the defect can capture an electron from the conduction-band bottom, which frees 2.75 eV. Its luminescence isn't settled, since its levels aren't, so these numbers are only for information. The atoms then move, by 3.8 amu^½ Å in mass-weighted distance, and give 1.20 eV to phonons, so the emission peaks at 1.54 eV. Of that relaxation, 0.55 eV is the correction for the cell's size, mostly for the ions' polarisation beyond it. The motion and its forces are only those within the cell. By the forces that set off that motion, the phonons' mean energy is 75 meV, and so the Huang–Rhys factor is 16. That makes the band 0.71 eV wide at half its height in the cold, and 0.75 eV at 300 K. The two states' parabolas cross 0.49 eV up, which is the classical barrier to capture without light. Any error in HSE06's gap passes into these energies.", "At a charge of +4, +3, +2, 0 and −2 at least one starting structure didn't settle, or rearranged the whole cell, and is left out.", "These further numbers aren't settled. States at a charge of +4 and +3 aren't counted, since the whole cell rearranged. If they are counted, then by r²SCAN's own states, at +4, +3, +2, +1, 0, −1 and −2, without the trapped one, (+4/+2) lies 2.07 eV above the valence-band top, and the uncounted state at a charge of +3 misses being stable by 0.59 eV."], "on_the_method": {"known_error": "This sort of defect wasn't checked systematically, but donors' levels deeper than 0.1 eV were 0.4 eV from measured ones on average, and anion vacancies' 0.6 eV; formation energies were 0.5 eV off for Schottky and Frenkel pairs, nearly all in halides, and a like calculation of neutral oxygen vacancies was 0.8 eV off."}}, "run_times": {"this_property": ["Our DFT code, r²SCAN single point (30 atoms, 24 k-points): 13 s on 4 vCPUs (AMD EPYC).", "Our DFT code, HSE06 single point (30 atoms, 12 k-points): 91 s on 16 vCPUs (AMD EPYC).", "Our DFT code, r²SCAN single point with band energies (30 atoms, 40 k-points, bands at 4 k-points): 10 s on 16 vCPUs (AMD EPYC).", "Our DFT code, r²SCAN DFPT Γ-point phonons, permittivity and Born charges with their ground state (30 atoms, 24 k-points, further k-points of its own for the field's response): 84 s on 16 vCPUs (AMD EPYC).", "pydefect, finite-size charge corrections, 40 runs: 2 to 3 s each on 4 vCPUs (Intel Xeon), summing to 87 s.", "Its runs, timed or not, include those on the perfect crystal, and any on an element, but not those behind its hull of competing phases."]}}